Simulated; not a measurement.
{"formula": "Na2Ta4O11", "space_group": "R-3c", "property": "dielectric response", "method": {"name": "r²SCAN perturbation theory, at 0 K", "program": "dft", "known_error": "In our tests against measurements, in r²SCAN, electronic permittivities under 5, in transition metals' compounds, were typically 10% off (4 crystals), and static ones over 40 were from 6 to 130% too high, the largest worst (8, mostly measured at room temperature)."}, "notes": ["The indices and the reflectance, at normal incidence, hold well below the gap and above the vibrations, and the polarisability is by Clausius and Mossotti's relation. A single permittivity is a mean over directions, and the single index and the reflectance follow from the mean electronic permittivity. The principal indices are listed lowest first, and the birefringence is their spread.", "Tensors have x along a and y in the plane of a and b, and a Born tensor is that of the atom at its site's listed position, with a row for each direction of the field. An element's sites are numbered in the structure's order.", "The listed frequencies are harmonic, at Γ and transverse, with each degenerate set given once. Stability away from Γ wasn't calculated.", "The values leave out spin–orbit coupling.", "The remaining notes are on the crystal's structure and ground state.", "In a wide-gap oxide of Ti, V, Nb, Ta, Mo or W, the gap in r²SCAN is typically 0 to 15% below the measured edge of absorption, by our tests.", "With spin–orbit coupling a gap in r²SCAN is usually too narrow, so it needn't be nearer the real one than the gap without."], "caution": "The crystal's structure or ground state is in some doubt; see the notes after the results.", "structure": {"cell": {"a": 6.212, "c": 36.685}, "sites": [["Na", "12c", 0, 0, 0.1655], ["Ta", "6b", 0, 0, 0], ["Ta", "18e", 0.3633, 0, 0.25], ["O", "12c", 0, 0, 0.0939], ["O", "18e", 0.752, 0, 0.25], ["O", "36f", 0.0319, 0.2775, 0.5307]], "relaxed_in": "r²SCAN", "starting_structure": "a measured one from the Crystallography Open Database"}, "values": {"static_permittivity": 53.6, "electronic_permittivity": 4.76, "ionic_permittivity": 48.9, "refractive_index": 2.18, "principal_refractive_indices": [2.159, 2.159, 2.228], "birefringence": 0.068, "reflectance_below_the_gap": 0.138, "electronic_polarisability_Å3_per_formula_unit": 27.1, "static_permittivity_tensor": [[43.1, 0, 0], [0, 43.1, 0], [0, 0, 74.7]], "electronic_permittivity_tensor": [[4.66, 0, 0], [0, 4.66, 0], [0, 0, 4.96]], "born_charges_e": [{"site": "Na", "mean": 1.17, "tensor": [[1.14, 0, 0], [0, 1.14, 0], [0, 0, 1.25]]}, {"site": "Ta1", "mean": 7.68, "tensor": [[6.48, 0.13, 0], [-0.13, 6.48, 0], [0, 0, 10.07]]}, {"site": "Ta2", "mean": 7.09, "tensor": [[6.51, 0, 0], [0, 7.81, 1.84], [0, 0.61, 6.96]]}, {"site": "O1", "mean": -2.71, "tensor": [[-3.43, -0.14, 0], [0.14, -3.43, 0], [0, 0, -1.28]]}, {"site": "O2", "mean": -2.85, "tensor": [[-2.23, 0, 0], [0, -5.23, 0.09], [0, -0.16, -1.09]]}, {"site": "O3", "mean": -2.89, "tensor": [[-1.49, 0.53, 0.71], [0.52, -2.57, -1.63], [0.79, -1.61, -4.6]]}], "infrared_active_frequencies_cm-1": [65, 100, 111, 112, 132, 148, 150, 180, 202, 205, 251, 253, 310, 319, 334, 367, 387, 390, 398, 501, 517, 540, 632, 636, 683, 885], "permittivity_that_each_adds": [6.22, 0.2, 6.84, 1.43, 11.6, 5.82, 3.2, 0.1, 1.13, 0.32, 3.53, 0.16, 0.7, 3.01, 0.79, 0.09, 0.24, 0.48, 0.58, 0.77, 0.71, 0.66, 0.0, 0.2, 0.01, 0.03], "other_optical_frequencies_cm-1": [58, 106, 111, 121, 124, 138, 153, 158, 161, 169, 173, 179, 197, 208, 229, 240, 248, 272, 309, 320, 329, 334, 347, 409, 418, 431, 461, 466, 473, 505, 510, 513, 562, 633, 648, 691, 831, 882, 886, 892], "highest_polar_longitudinal_frequency_cm-1": 897}, "ground_state": {"method": "r²SCAN", "program": "dft", "energy_above_hull_meV_per_atom": 0, "magnetic_order": "none"}, "notes_on_the_results": {"notes": ["Of the 48.9 that the ions add to the mean permittivity, 11.6 comes from the vibration at 132 cm⁻¹ (kinetic energy 54% Na, 32% O and 14% Ta), 6.84 from that at 111 cm⁻¹ (51% Ta, 37% Na and 13% O) and 6.22 from that at 65 cm⁻¹ (95% Ta). The polar vibrations' mean frequency, weighted by what each adds and taken over inverse squares, is 120 cm⁻¹.", "The lowest optical vibration's kinetic energy is 88% Ta and 11% O, and the highest one's 100% O.", "The structure's symmetry forbids piezoelectricity.", "The remaining notes are on the crystal's structure and ground state.", "The ground state's band edges weren't searched for again with spin–orbit coupling, so its gap with that may be too wide."]}, "run_times": {"this_property": ["r²SCAN DFPT Γ-point phonons, permittivity and Born charges with their ground state (34 atoms, 32 k-points, further k-points of its own for the field's response): 93 s on 16 vCPUs (AMD EPYC)."]}}